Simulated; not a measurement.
{"formula": "Ba2In3Bi5", "space_group": "Ibam", "property": "Bader charges", "method": {"name": "r²SCAN+rVV10, with Bader's analysis of the density", "program": "our DFT code", "known_error": "In our tests on over 100 crystals, our DFT code's and VASP's mean charges of an element differed by 0.01 e in the median, and by about 0.3 e at most, in perchlorates, where our DFT code's match a calculation with all the electrons."}, "notes": ["Sites are numbered by element in the order of the structure's list, and are given only where an element's atoms differ by 0.05 e or more.", "A Bader charge is not an oxidation state: in a salt it's usually smaller, and in an alloy it also counts how the atoms share the space.", "Our own script averages the atoms' charges, and gives any maximum of the density on a bond between two like atoms of a non-metal or metalloid to those atoms.", "Electrons between the atoms, as in an electride, count as an atom's unless the density has a maximum there.", "The values leave out spin–orbit coupling."], "values": {"mean_charges_e": {"Ba": 1.32, "In": 0.08, "Bi": -0.58}, "charges_of_unlike_sites_e": {"In1": -0.06, "In2": 0.14, "Bi1": -0.52, "Bi2": -0.66, "Bi3": -0.51}, "mean_basin_volumes_Å3": {"Ba": 32.1, "In": 29.2, "Bi": 40.6}}, "structure": {"cell": {"a": 10.471, "b": 15.329, "c": 8.837}, "sites": [["Ba", "8j", 0.247, 0.1353, 0], ["In", "4a", 0, 0, 0.25], ["In", "8j", 0.1126, 0.3821, 0], ["Bi", "4b", 0.5, 0, 0.25], ["Bi", "8g", 0, 0.2723, 0.25], ["Bi", "8j", 0.1091, 0.8866, 0]], "relaxed_in": "r²SCAN+rVV10", "starting_structure": "a calculated one from the Alexandria database"}, "ground_state": {"method": "r²SCAN+rVV10", "program": "our DFT code", "energy_above_hull_meV_per_atom": 93, "magnetic_order": "none"}, "run_times": {"this_property": ["Our DFT code, r²SCAN+rVV10 single point with Bader charges (20 atoms, 144 k-points): 25 s on 16 vCPUs (AMD EPYC)."]}}